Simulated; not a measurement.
{"property": "XPS core-level shifts at a defect", "host": "Hf₀.₅Zr₀.₅O₂ in hafnia's polar orthorhombic form, with Hf and Zr in alternate (001) planes", "formula": "HfZrO4", "space_group": "Pc", "defect": "F on a site of O next to F on a site of O", "symbol": "F_O–F_O(-2)", "charge": -2, "series": ["Core-level shifts of F in Hf₀.₅Zr₀.₅O₂ in hafnia's polar orthorhombic form, with Hf and Zr in alternate (001) planes", "Core-level shifts of the host's atoms around a guest on a site of O next to F on a site of O in Hf₀.₅Zr₀.₅O₂ in hafnia's polar orthorhombic form, with Hf and Zr in alternate (001) planes"], "method": "Every value is calculated by DFT, and not measured, in the plane-wave PAW program VASP 6.6.1. The cell has 144 sites, on a lattice from r²SCAN in our DFT code, with one mean-value k-point, a cutoff of 410 eV and the PAW files F, Hf_sv_GW, O and Zr_sv. The start is the lowest state of this charge in an earlier search of many sites, shapes and spins, in r²SCAN and HSE06. Its relaxation is in the meta-GGA r²SCAN, as a closed shell. That state's bonds, charges and core levels are used to choose at most three atoms, within 5.5 Å of the defect. On that structure, r²SCAN, the screened hybrid HSE06 and the GGA PBEsol give each one's binding energy as the difference of two total energies (ΔSCF), without and with a whole core hole. Its electron leaves the cell, the valence electrons relax, and the atoms and the other core electrons are held. The hole has no spin, and there is no spin–orbit coupling. Such an energy holds a constant of the PAW file, so only its shift is given, from a reference in the same supercell. Our own code aligns each cell with the perfect one by its far atoms' core levels, and takes out the potential of a charged defect's images, as Kumagai and Oba's point charges (Phys. Rev. B 89, 195205) in the crystal's calculated static permittivity. Bader charges are from critic2, with the smooth valence density summed in the whole density's basins, so they can differ from all-electron ones. The warm-ups start from neutral atoms' density, which in a charged cell draws a harmless warning from VASP's mixer (BRMIX).", "definitions": "A positive shift is to a higher binding energy. It's that between two peaks of one sample, with one Fermi level, in the limit of few defects. A defect that moves the Fermi level also moves all the peaks together, which isn't counted. A charged defect's own potential is counted, with no screening by free carriers or by a nearby defect of the other sign. The initial-state part is from the Kohn–Sham core level in the ground state, and the screening part is the rest, which is negative where the electrons screen the hole better than at the reference. The final state is the one that an SCF with a closed shell reached, and there are no satellites, widths or intensities. Few atoms lie beside a dilute defect, so a shift doesn't show that its peak could be seen. A small v is a vacancy.", "lab_check": "This method missed its lab check, whose mark was a mean miss of 25%. On 36 shifts of a host's atom with one or two known bonds changed, r²SCAN's mean miss was 0.63 eV, or 56% of the measured shifts' mean size (59% in HSE06 and 52% in PBEsol). Of the 34 that were measured at 0.3 eV or more, it gave 33 the right sign and 1 almost no shift, but it gave the smaller shift of Si–H in silicon the wrong sign. All are lines of O, C, Si, Ge or As, so no metal's line was checked, and none was measured at a lone defect in a bulk crystal. They are of the same bond at a surface, at an interface or in a film, where its strain, screening and charge differ. Our shift was too large in 13 of the 14 where our defect was charged (mostly O–H), and too small in 15 of the 22 where it was neutral. On 6 shifts between two forms of a guest, mostly in heavily doped or implanted samples, r²SCAN's mean miss was 2.55 eV (89%), with every sign right. Most of that miss is from two shifts in SiO₂ between forms of opposite charge, which it made about 2.5 times too large.", "known_error": "In our tests in r²SCAN, a cell about twice as large moved 35 shifts at 16 charged defects by a mean 0.02 eV (1.5% of their mean size) and at most 0.08, and 12 shifts at 6 neutral ones by a mean 0.04 eV (6%) and at most 0.15, at a deep defect in silicon. A cutoff of 600 eV with harder PAW files for the light elements moved 20 shifts by a mean 0.01 eV (0.7%). Like atoms' core levels in the perfect cells differ by up to 0.04 eV, and mostly by under 0.01, so a shift of under 0.1 eV means little. Searching 61 defects again, with three times the random moves, found a lower state at 7 of their 183 stable charges (4%).", "lines": [{"line": "F 1s", "atom": "F1", "which": "the defect's own F", "neighbours_in_r²SCAN": "1 Hf at 2.10 Å, 2 Zr at 2.12 to 2.31 Å, 4 O at 2.45 to 2.72 Å and 1 F at 2.53 Å", "Bader_charge_in_r²SCAN_e": -0.81, "against": "the line of F_O(+1) in the same crystal", "shift_eV": {"r²SCAN": -0.64, "HSE06": -0.69, "PBEsol": -0.5}, "agreement_between_methods": "The three methods agree on the sign. They span 0.19 eV, or 31% of their mean size.", "parts_in_r²SCAN_eV": {"initial_state": -0.48, "screening": -0.16}, "alignment_and_images_included_in_r²SCAN_eV": -0.37, "reference_sites_in_r²SCAN": [{"neighbours": "2 Hf at 2.14 to 2.28 Å, 1 Zr at 2.32 Å and 5 O at 2.49 to 2.73 Å", "Bader_charge_e": -0.81}]}, {"line": "F 1s", "atom": "F2", "which": "the defect's own F", "neighbours_in_r²SCAN": "1 Hf at 2.16 Å, 2 Zr at 2.20 to 2.37 Å, 4 O at 2.52 to 2.75 Å and 1 F at 2.53 Å", "Bader_charge_in_r²SCAN_e": -0.82, "against": "the line of F_O(+1) in the same crystal", "shift_eV": {"r²SCAN": -0.8, "HSE06": -0.84, "PBEsol": -0.72}, "agreement_between_methods": "The three methods agree on the sign. They span 0.12 eV, or 15% of their mean size.", "parts_in_r²SCAN_eV": {"initial_state": -0.68, "screening": -0.12}, "alignment_and_images_included_in_r²SCAN_eV": -0.37, "reference_sites_in_r²SCAN": [{"neighbours": "2 Hf at 2.14 to 2.28 Å, 1 Zr at 2.32 Å and 5 O at 2.49 to 2.73 Å", "Bader_charge_e": -0.81}]}, {"line": "Zr 3d", "atom": "Zr6", "which": "the Zr whose bonds the defect changes most, or one of several such, which is on or near a site of its own, 2.2 Å from the nearest part of the defect", "neighbours_in_r²SCAN": "6 O at 2.20 to 2.88 Å and 2 F at 2.20 to 2.31 Å", "Bader_charge_in_r²SCAN_e": 1.66, "against": "the line of Zr in the perfect crystal", "shift_eV": {"r²SCAN": -2.64, "HSE06": -2.96, "PBEsol": -2.27}, "agreement_between_methods": "The three methods agree on the sign. They span 0.69 eV, or 26% of their mean size.", "parts_in_r²SCAN_eV": {"initial_state": -1.46, "screening": -1.18}, "alignment_and_images_included_in_r²SCAN_eV": -0.23, "reference_sites_in_r²SCAN": [{"neighbours": "7 O at 2.04 to 2.26 Å", "Bader_charge_e": 2.67}]}], "structure_in_r²SCAN": {"shape": "One F lies 0.53 Å from a 3-fold site of O, with 1 Hf at 2.10 Å, 2 Zr at 2.12 to 2.31 Å, 4 O at 2.45 to 2.72 Å and 1 F at 2.53 Å. One F lies 0.32 Å from a 3-fold site of O, with 1 Hf at 2.16 Å, 2 Zr at 2.20 to 2.37 Å, 4 O at 2.52 to 2.75 Å and 1 F at 2.53 Å. Those two atoms are 2.53 Å apart. Of the host's other atoms, these have drawn together: O–Zr from 3.45 to 2.55 Å. The site of O that holds F is of kind 4 of 4, which has 2 Zr at 2.04 to 2.16 Å and 1 Hf at 2.13 Å in the perfect crystal. The site of O that holds F is of kind 4 of 4, which has 2 Zr at 2.03 to 2.16 Å and 1 Hf at 2.13 Å in the perfect crystal.", "largest_force_eV_per_Å": 0.03, "triplet_above_the_closed_shell_at_this_structure_and_k_point_eV": 0.95, "nearest_and_most_shifted_atoms": {"columns": "atom, x, y and z (Å from the defect's middle), Bader charge (e), and initial-state shift (eV; F 1s, Hf 4f, O 1s and Zr 3d) from its own site in the perfect crystal, or for one of the defect's own atoms from its reference", "rows": ["F1 -1.251 -0.162 -0.090 -0.81 -0.48", "F2 1.251 0.162 0.090 -0.82 -0.68", "Hf3 -1.961 -1.446 -1.594 +2.65 -0.07", "Zr4 -2.107 1.080 1.394 +2.08 -1.19", "Hf5 0.632 1.373 -1.585 +2.65 -0.01", "Zr6 0.145 -1.152 1.466 +1.66 -1.46", "Zr7 3.033 1.350 1.096 +2.65 -0.07", "O8 -0.240 -0.328 -2.314 -1.31 -0.27", "O9 -0.749 -2.602 -0.180 -1.36 -0.35", "O10 1.945 2.562 -0.230 -1.34 -0.09", "O11 -0.634 2.329 -0.204 -1.34 -0.33", "O12 2.391 0.311 -2.237 -1.32 -0.24", "O13 3.804 -0.360 0.313 -1.32 -0.18", "O14 -2.868 0.277 -2.228 -1.32 -0.20", "O15 2.029 -2.452 -0.266 -1.30 -0.67", "O16 -3.944 0.303 0.404 -1.35 -0.23", "O17 1.751 -2.382 2.344 -1.33 -0.46", "O18 -3.388 2.748 -0.226 -1.34 -0.63", "Hf19 0.591 1.271 3.579 +2.40 -0.46", "Hf20 -1.952 -1.405 3.645 +2.36 -0.89", "Zr21 2.978 -3.730 1.044 +2.66 -0.38"]}, "references": {"F_O(+1)": "One F lies on a 3-fold site of O, with 2 Hf at 2.14 to 2.28 Å, 1 Zr at 2.32 Å and 5 O at 2.49 to 2.73 Å. The site of O that holds F is of kind 3 of 4, which has 2 Hf at 2.04 to 2.13 Å and 1 Zr at 2.17 Å in the perfect crystal."}, "primitive_cell_Å": ["0.0000 5.0511 0.0000", "-0.0077 0.0000 5.0781", "5.2654 0.0000 -0.0080"], "supercell_matrix": [[-2, 1, -1], [1, -2, -1], [-1, -2, 1]], "nearest_image_Å": 12.5}, "run_times": ["r²SCAN relaxation in VASP, with core levels and a triplet's single point, 2 runs (144 atoms): 876 to 1,281 s each on 16 vCPUs (AMD EPYC).", "r²SCAN relaxation of the perfect cell in VASP, with core levels (144 atoms): 748 s on 16 vCPUs (AMD EPYC).", "r²SCAN single point in VASP, and its Bader charges in critic2, 3 runs (144 atoms): 196 to 243 s each on 16 vCPUs (AMD EPYC, Intel Xeon).", "r²SCAN single points without a core hole and with each, in VASP, from a semilocal warm-up, 4 runs (144 atoms): 449 to 1,226 s each on 16 vCPUs (AMD EPYC, Intel Xeon).", "HSE06 single point without a core hole, in VASP, from a semilocal warm-up, 3 runs (144 atoms): 1,034 to 1,470 s each on 16 vCPUs (AMD EPYC, Intel Xeon).", "HSE06 single point with a core hole, in VASP, from a semilocal warm-up, 9 runs (144 atoms): 953 to 1,673 s each on 16 vCPUs (AMD EPYC, Intel Xeon).", "PBEsol single points without a core hole and with each, in VASP, from a semilocal warm-up, 4 runs (144 atoms): 162 to 577 s each on 16 vCPUs (AMD EPYC, Intel Xeon).", "PBEsol single point without a core hole, in VASP, from a semilocal warm-up (144 atoms): 122 s on 16 vCPUs (AMD EPYC)."]}